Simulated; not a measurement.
{"film": "amorphous In–Ga oxide (In:Ga = 2:1)", "defect": "an oxygen vacancy", "method": "Plane-wave PAW DFT in VASP 6.6.1, with the potentials In_d, Ga_d_GW, Zn, O and H, at 450 eV, in a periodic amorphous cell of about 72 metal atoms, made self-consistent at the one k-point (¼, ¼, ¼). Each run begins with a rough one in PBEsol, which in a charged cell gives a BRMIX warning, as it starts from neutral atoms. Every run is a single point at a structure that r²SCAN relaxed in our DFT code, in a cell that a learned potential had quenched. A defect's structure is a minimum from a search about one site. It needn't be the lowest there, nor its charge the stable one. The cell has one defect for about 100 O, and a uniform background cancels any charge. Its O are matched to the perfect film's by the least movement, which also names any vacant site, and a distance from the defect is from the nearest of that site and its H. r²SCAN and LAK are meta-GGAs, and HSE06 is a screened hybrid. A hyperfine coupling, as ESR or ENDOR sees it, is between the cell's one unpaired electron and a nucleus, with the atoms at rest, scalar relativity and no spin–orbit coupling. It has an isotropic (Fermi contact) part and a dipolar one, and its principal values include both. The core's polarisation is included for O, and left out for the metals. The nuclear g-factors are 5.586 for ¹H, −0.758 for ¹⁷O, 1.231 for ¹¹⁵In, 1.344 for ⁶⁹Ga and 0.350 for ⁶⁷Zn, from PySCF's table. An atom's spin is that within its own sphere, so the atoms' spins add up to less than one, and H's small sphere holds only about 37% of a neutral H atom's. The spread is the share of the atoms over which the spin lies, by the participation ratio of their spins' sizes. The pattern's standard deviation is that in field of all the ESR lines together, resolved splittings included, from the couplings of all the cell's In, Ga and H, taken as those isotopes, over all directions, at a g of 2 and in a much greater field. It isn't one line's width, and where one nucleus gives most of it, ESR may see separate lines. In, Ga and Zn count as bonded to O within 2.65, 2.35 and 2.5 Å, and to H within 2.45, 2.2 and 2.25, and H to O within 1.3.", "film's_making": "The film is modelled by 8 cubic, periodic and stoichiometric cells of 180 atoms, with no surface and no hydrogen of their own. A learned potential cooled each from a melt, at 10 K/ps from 1,900 to 700 K, at no pressure. r²SCAN relaxed the cells to zero pressure, though a cube keeps a shear stress of about 1 GPa, and aged them: it put a vacancy (neutral, and +2) or a proton at each O, or a hydride beside each metal atom, relaxed, undid that and relaxed again, and kept any form that was over 0.04 eV lower with no O–O or metal–metal bond. A wider search can still find lower ones. A sputtered or ALD film isn't made so, and its structure may differ.", "known_errors": "Such a form is almost never the stable one, and many sites have none. Of about 2,100, 99% lay over the mean of the two neighbouring charges in HSE06, and a neutral H atom by 1.7 to 3.2 eV. In eight small radicals in r²SCAN, each element's largest principal values were on average within 3% of those of PySCF with all electrons. In another, whose spin lies in a p orbital of O, r²SCAN's isotropic part there was 50% too large, and HSE06's 4%. At a Zn with spin in its d shell, the core's term that is left out can exceed the isotropic coupling. In six defects' cells in r²SCAN, four k-points moved the largest isotropic coupling by at most 3%, though in three the gap closed, so a larger cell, which wasn't tried, might not hold the electron so. LAK's and HSE06's values are at r²SCAN's structure, and would differ at their own. No second code has repeated a film.", "lab_check": "Against the largest principal values at ten nuclei, of interstitial Zn in ZnSe, H in CaF₂, muonium in MgO and the radicals ZnH, GaO and InO, HSE06's median miss was 5%, with eight within 30%, which passes our bars of 15% and three quarters. r²SCAN's was 5%, and LAK's 6%. But the only Ga and In among them, in GaO and InO, were 46 and 68% too small in HSE06, 30 and 44% in r²SCAN, and 10 and 12% in LAK. We found no measured coupling of a vacancy, or in a film.", "series": "Hyperfine couplings: oxygen vacancies in amorphous In–Ga oxide (In:Ga = 2:1)", "cell": {"name": "cell 1, site 177", "atoms_with_no_defect": "In48 Ga24 O108", "side_Å": 13.25, "film's_density_g/cm³": 6.44}, "charge": "+1", "metals_about_the_vacant_site_in_the_perfect_film": "In3Ga", "atoms_within_4_Å_of_the_defect_or_described_below,_by_their_numbers_in_this_cell,_xyz_in_Å": "the vacant site: 0.00 0.00 0.00; O 106: 1.28 -0.51 1.21; In 9: -0.67 1.06 1.37; In 25: -1.66 -0.13 -1.35; Ga 69: 0.71 -2.02 0.25; O 122: -1.01 -2.01 -0.40; In 34: 2.33 1.30 0.63; O 111: 1.11 2.41 -0.78; O 129: -0.12 -0.11 -2.80; O 131: 1.83 -2.14 -1.19; O 87: 1.00 1.90 2.27; Ga 63: -0.59 2.99 -1.24; O 83: -2.08 1.94 -1.74; Ga 71: 1.08 -1.50 -2.77; O 172: -1.10 3.09 0.73; O 75: -2.20 0.35 2.51; O 127: -3.56 0.03 -0.31; Ga 56: 1.60 -1.09 3.01; O 151: -0.13 -1.83 3.09; O 158: 1.04 -3.47 1.34; O 72: 3.59 1.32 -1.01; Ga 60: -1.94 -1.40 3.18; In 42: -2.83 1.43 4.33; In 14: 2.96 3.15 -1.85", "electrons": "one more than O²⁻, OH⁻, H⁻ and H₂ need", "spin's_spread": {"r²SCAN": 0.046, "LAK": 0.043, "HSE06": 0.039}, "atom_with_the_most_spin_in_its_sphere": {"r²SCAN": "In 9", "LAK": "In 9", "HSE06": "In 9"}, "nuclei,_which_are_any_H_and_the_atoms_with_the_most_spin_or_contact_density": [{"nucleus": "¹¹⁵In of atom 9", "neighbours": "O at 2.04, 2.08, 2.16 and 2.51 Å; nearest metal In at 3.10 Å", "from_the_defect_Å": 1.86, "in_the_perfect_film": "O at 2.03, 2.07, 2.11, 2.12 and 2.45 Å; nearest metal Ga at 3.06 Å", "moved_from_there_Å": 0.31, "spin_in_s,_p_and_d": {"r²SCAN": "0.111 0.083 0.006", "LAK": "0.118 0.093 0.004", "HSE06": "0.129 0.084 0.008"}, "isotropic_coupling_MHz": {"r²SCAN": 3493, "LAK": 3571, "HSE06": 3653}, "principal_values_MHz": {"r²SCAN": [3402, 3408, 3668], "LAK": [3471, 3477, 3764], "HSE06": [3557, 3562, 3841]}}, {"nucleus": "¹¹⁵In of atom 25", "neighbours": "O at 2.11, 2.15, 2.18, 2.20 and 2.21 Å; nearest metal In at 3.13 Å", "from_the_defect_Å": 2.14, "in_the_perfect_film": "O at 2.12, 2.13, 2.18, 2.21, 2.28, 2.40 and 2.45 Å; nearest metal Ga at 3.24 Å", "moved_from_there_Å": 0.13, "spin_in_s,_p_and_d": {"r²SCAN": "0.028 0.030 0.013", "LAK": "0.027 0.033 0.013", "HSE06": "0.032 0.031 0.014"}, "isotropic_coupling_MHz": {"r²SCAN": 835, "LAK": 767, "HSE06": 864}, "principal_values_MHz": {"r²SCAN": [794, 795, 917], "LAK": [721, 722, 857], "HSE06": [819, 821, 951]}}, {"nucleus": "¹⁷O of atom 122", "neighbours_(and_how_many_O_each_metal_has)": "Ga at 1.84 Å (4 O), In at 2.20 Å (5 O), In at 2.54 Å (6 O), In at 2.59 Å (5 O)", "from_the_defect_Å": 2.28, "in_the_perfect_film": "Ga at 1.95 Å (5 O), In at 2.25 Å (5 O), In at 2.31 Å (6 O), In at 2.40 Å (7 O)", "moved_from_there_Å": 0.34, "spin_in_s,_p_and_d": {"r²SCAN": "0.005 0.052 0.000", "LAK": "0.005 0.054 0.000", "HSE06": "0.005 0.050 0.000"}, "isotropic_coupling_MHz": {"r²SCAN": -45.7, "LAK": -46.7, "HSE06": -45.7}, "principal_values_MHz": {"r²SCAN": [-35.5, -35.5, -66.0], "LAK": [-36.6, -36.9, -66.5], "HSE06": [-35.3, -35.5, -66.2]}}, {"nucleus": "¹⁷O of atom 75", "neighbours_(and_how_many_O_each_metal_has)": "Ga at 1.90 Å (4 O), In at 2.04 Å (4 O), In at 2.21 Å (6 O), In at 2.48 Å (6 O)", "from_the_defect_Å": 3.36, "in_the_perfect_film": "Ga at 1.90 Å (4 O), In at 2.03 Å (5 O), In at 2.20 Å (6 O), In at 2.44 Å (6 O)", "moved_from_there_Å": 0.07, "spin_in_s,_p_and_d": {"r²SCAN": "0.005 0.049 0.000", "LAK": "0.005 0.053 0.000", "HSE06": "0.005 0.049 0.000"}, "isotropic_coupling_MHz": {"r²SCAN": -44.7, "LAK": -45.7, "HSE06": -45.4}, "principal_values_MHz": {"r²SCAN": [-34.8, -34.8, -64.4], "LAK": [-35.8, -36.1, -65.1], "HSE06": [-35.3, -35.5, -65.3]}}, {"nucleus": "¹¹⁵In of atom 42", "neighbours": "O at 2.06, 2.08, 2.15, 2.21, 2.25 and 2.57 Å; nearest metal In at 3.11 Å", "from_the_defect_Å": 5.37, "in_the_perfect_film": "O at 2.06, 2.08, 2.15, 2.20, 2.25 and 2.57 Å; nearest metal In at 3.13 Å", "moved_from_there_Å": 0.06, "spin_in_s,_p_and_d": {"r²SCAN": "0.002 0.001 0.001", "LAK": "0.002 0.001 0.001", "HSE06": "0.002 0.001 0.001"}, "isotropic_coupling_MHz": {"r²SCAN": 54.3, "LAK": 44.7, "HSE06": 46.7}, "principal_values_MHz": {"r²SCAN": [52.2, 52.5, 58.1], "LAK": [42.5, 42.8, 48.7], "HSE06": [44.6, 44.9, 50.5]}}, {"nucleus": "¹¹⁵In of atom 14", "neighbours": "O at 2.11, 2.13, 2.15, 2.17 and 2.26 Å; nearest metal In at 3.16 Å", "from_the_defect_Å": 4.7, "in_the_perfect_film": "O at 2.13, 2.15, 2.17, 2.17, 2.20 and 2.55 Å; nearest metal In at 3.21 Å", "moved_from_there_Å": 0.1, "spin_in_s,_p_and_d": {"r²SCAN": "0.002 0.001 0.000", "LAK": "0.001 0.001 0.000", "HSE06": "0.001 0.001 0.000"}, "isotropic_coupling_MHz": {"r²SCAN": 46.9, "LAK": 37.9, "HSE06": 38.7}, "principal_values_MHz": {"r²SCAN": [45.5, 45.7, 49.5], "LAK": [36.4, 36.5, 40.7], "HSE06": [37.4, 37.5, 41.3]}}], "ESR_pattern's_standard_deviation_mT": {"whole": {"r²SCAN": 369.0, "LAK": 375.2, "HSE06": 385.6}, "without_the_nucleus_that_adds_most": {"r²SCAN": 86.8, "LAK": 79.5, "HSE06": 89.4}}, "run_times": ["r²SCAN single point with spin, and hyperfine couplings, in VASP (179 atoms): 1,809 s on 16 vCPUs (Intel Xeon).", "LAK single point with spin, and hyperfine couplings, in VASP (179 atoms): 3,956 s on 16 vCPUs (AMD EPYC).", "HSE06 single point with spin, and hyperfine couplings, in VASP (179 atoms): 2,845 s on 32 vCPUs (AMD EPYC)."]}